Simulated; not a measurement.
{"formula": "AgBO2", "space_group": "Cc", "property": "Bader charges", "method": {"name": "r²SCAN, with Bader's analysis of the density", "program": "our DFT code", "known_error": "In our tests on over 100 crystals, our DFT code's and VASP's mean charges of an element differed by 0.01 e in the median, and by about 0.3 e at most, in perchlorates, where our DFT code's match a calculation with all the electrons."}, "notes": ["Sites are numbered by element in the order of the structure's list, and are given only where an element's atoms differ by 0.05 e or more.", "A Bader charge is not an oxidation state: in a salt it's usually smaller, and in an alloy it also counts how the atoms share the space.", "Our own script averages the atoms' charges, and gives any maximum of the density on a bond between two like atoms of a non-metal or metalloid to those atoms.", "The remaining notes are on the crystal's structure and ground state.", "r²SCAN puts Cu's and Ag's filled d levels too high, so such a compound's gap is typically 0.8 to 1.5 eV too narrow, and can close."], "caution": "The crystal's structure or ground state is in some doubt; see the notes after the results.", "values": {"mean_charges_e": {"Ag": 0.62, "B": 2.43, "O": -1.53}, "charges_of_unlike_sites_e": {"O1": -1.64, "O2": -1.41}, "mean_basin_volumes_Å3": {"Ag": 21.4, "B": 1.7, "O": 16.5}}, "structure": {"cell": {"a": 4.271, "b": 12.303, "c": 4.412, "beta": 99.61}, "sites": [["Ag", "4a", 0, 0.2404, 0], ["B", "4a", 0.1449, 0.0494, 0.6109], ["O", "4a", 0.0839, 0.0366, 0.293], ["O", "4a", 0.2608, 0.1448, 0.7309]], "relaxed_in": "r²SCAN", "starting_structure": "a calculated one from the Open Quantum Materials Database"}, "ground_state": {"method": "r²SCAN", "program": "our DFT code", "energy_above_hull_meV_per_atom": 63, "magnetic_order": "none"}, "notes_on_the_results": {"notes": ["The remaining notes are on the crystal's structure and ground state.", "Another structure of this formula, one from the Materials Project in space group Pbcn, lies 63 meV per atom below the crystal."]}, "run_times": {"this_property": ["Our DFT code, r²SCAN single point with Bader charges (8 atoms, 315 k-points): 27 s on 4 vCPUs (Intel Xeon)."]}}